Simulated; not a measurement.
{"formula": "Ba2CaMoO6", "space_group": "Fm-3m", "property": "elastic stiffness", "method": {"name": "r²SCAN, from the stresses under strains of about 1% with the atoms relaxed, at 0 K", "program": "dft", "known_error": "In our tests of r²SCAN on semiconductors and insulators without moments, the bulk modulus was typically 6% from the measured one (167 crystals), and the shear modulus 4%, mostly too high (57)."}, "notes": ["The constants are the independent ones, in Voigt's notation.", "The first three moduli are a polycrystal's, as Hill's means of Reuss's and Voigt's bounds, and they give the sound speeds and the Debye temperature. The hydrostatic bulk modulus is a single crystal's, in the limit of zero pressure. The minimum conductivity is Cahill's estimate of what vibrations alone would carry in the same solid fully disordered, at high temperature, and isn't the crystal's.", "An elastically stable crystal can still have unstable vibrations.", "The remaining notes are on the crystal's structure and ground state.", "The gap in r²SCAN is typically 20 to 30% too narrow, by our tests."], "structure": {"cell": {"a": 8.391}, "sites": [["Ba", "8c", 0.25, 0.25, 0.25], ["Ca", "4a", 0, 0, 0], ["Mo", "4b", 0.5, 0.5, 0.5], ["O", "24e", 0.2712, 0, 0]], "relaxed_in": "r²SCAN", "starting_structure": "a measured one from the Crystallography Open Database"}, "values": {"bulk_modulus_GPa": 123, "shear_modulus_GPa": 68.5, "young_modulus_GPa": 173, "poisson_ratio": 0.27, "elastically_stable": true, "elastic_constants_GPa": {"C11": 241, "C12": 64.2, "C44": 57.7}, "density_g_per_cm3": 5.7, "hydrostatic_bulk_modulus_GPa": 123, "bulk_modulus_bounds_GPa": [123, 123], "shear_modulus_bounds_GPa": [67.0, 70.0], "universal_anisotropy_index": 0.22, "bulk_over_shear_modulus": 1.8, "young_moduli_along_x_y_z_GPa": [214, 214, 214], "linear_compressibilities_along_x_y_z_per_TPa": [2.71, 2.71, 2.71], "longitudinal_sound_speed_km_per_s": 6.14, "transverse_sound_speed_km_per_s": 3.47, "mean_sound_speed_km_per_s": 3.86, "debye_temperature_K": 468, "minimum_lattice_thermal_conductivity_W_per_m_K": 1.2}, "ground_state": {"method": "r²SCAN", "program": "dft", "energy_above_hull_meV_per_atom": 0, "magnetic_order": "none"}, "run_times": {"this_property": ["r²SCAN relaxation in a fixed cell for the elastic constants, 2 runs (10 atoms, 5×5×5 k-mesh): 35 s (5 steps) and 41 s (6 steps) on 4 vCPUs (Intel Xeon)."]}}